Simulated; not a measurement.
{"formula": "Ba2Au2Al6Si3", "space_group": "I4mm", "property": "Mössbauer parameters", "of": {"nucleus": "197Au"}, "method": {"name": "r²SCAN", "program": "dft", "known_error": "Those of linear gold(I) were 11 to 38% too small, and those of square-planar gold(III) up to 1.9 mm/s off, most of all where the measured one is near zero."}, "notes": ["Spin–orbit coupling is left out, which can move the gradients at and beside Au. In our tests it moved some heavy elements' by next to nothing, and Bi's in Bi₂Se₃ by over half.", "The line was fitted to shifts from −1.47 to +2.45 mm/s, so one outside that range may be further off."], "caution": "Some of these results are doubtful; see the notes after them.", "structure": {"cell": {"a": 4.419, "c": 27.629}, "sites": [["Ba", "2a", 0, 0, 0], ["Ba", "2a", 0, 0, 0.2986], ["Au", "2a", 0, 0, 0.1455], ["Au", "2a", 0, 0, 0.7498], ["Al", "4b", 0, 0.5, 0.0968], ["Al", "4b", 0, 0.5, 0.1994], ["Al", "4b", 0, 0.5, 0.3992], ["Si", "2a", 0, 0, 0.4482], ["Si", "2a", 0, 0, 0.5444], ["Si", "2a", 0, 0, 0.8495]], "relaxed_in": "r²SCAN", "starting_structure": "a calculated one, made by putting other elements into a structure from the Materials Project or the Crystallography Open Database and relaxing it with the learned potential PET-OMat"}, "values": {"sites": {"Au1": {"isomer_shift_mm_per_s": null, "quadrupole_splitting_mm_per_s": 0.68, "Vzz_1e21_V_per_m2": 6.39, "asymmetry": 0, "Vzz_axis": "along c"}, "Au2": {"isomer_shift_mm_per_s": null, "quadrupole_splitting_mm_per_s": 0.67, "Vzz_1e21_V_per_m2": 6.34, "asymmetry": 0, "Vzz_axis": "along c (towards a neighbouring Si)"}}}, "ground_state": {"method": "r²SCAN", "program": "dft", "energy_above_hull_meV_per_atom": 33, "magnetic_order": "none"}, "notes_on_the_results": {"notes": ["The parameters are for atoms at rest. Velocities are for the γ ray of 77.3 keV. The splitting has the sign of eQVzz, for the ground level's tabulated quadrupole moment Q of +547 mb (Stone, IAEA, INDC(NDS)-0833, 2021). A site's number counts its element's sites in the structure's order.", "At Au1 the isomer shift comes out as +5.01 mm/s.", "At Au2 the isomer shift comes out as +4.91 mm/s.", "At Au2, a coarser mesh of k-points changes the quadrupole splitting by 0.05 mm/s.", "By Löwdin's projections in the DFT code, Au1's d orbitals hold 9.48 electrons, and dxy + dx²−y² − (dxz + dyz)/2 − dz² is −0.03, with z along the axis of Vzz; Au2's d orbitals hold 9.57 electrons, and dxy + dx²−y² − (dxz + dyz)/2 − dz² is −0.02, with z along the axis of Vzz. These counts move charge from anions to cations, so they compare only between sites with like neighbours, and to about 0.03 electron. A positive imbalance makes Vzz more positive, but uneven p orbitals, which aren't counted, often outweigh it.", "The isomer shift is against a source in Pt, from the density at the nucleus by a straight line that is fitted to the measured shifts of 12 sites. It misses those by nearly a fifth of their range, so the shift isn't given as a value."]}, "run_times": {"this_property": ["r²SCAN single point with electric field gradients (13 atoms, 675 k-points): 33 s on 4 vCPUs (Intel Xeon).", "r²SCAN single point with electric field gradients on a coarser k-mesh as a check (13 atoms, 324 k-points): 18 s on 4 vCPUs (Intel Xeon).", "r²SCAN single point (13 atoms, 324 k-points): 43 s on 4 vCPUs (AMD EPYC).", "Together these used 6.3 vCPU-minutes."]}}